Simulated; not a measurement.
{"formula": "BaNbF6", "space_group": "R-3m", "property": "magnetocrystalline anisotropy and orbital moments", "method": {"name": "r²SCAN with spin–orbit coupling", "program": "dft", "known_error": "Our tests hardly cover such a crystal, and so don't give its error."}, "notes": ["These values belong to the calculated collinear order, which may well not be the real one, and another order would have others.", "With 4d and 5d ions we have set three insulators against measurements, whose sizes are uncertain by a factor of two or three. For SrRu₂O₆ and NaOsO₃ r²SCAN gave the measured easy axis, but a smaller size, by up to about five times, or fifteen with canting left out. For (NH₄)₂ReF₆, with rubidium standing in for its ammonium, it gave about twice the size that a powder's susceptibility suggests, and the other sign.", "The finest k-mesh has 432 points, with a smearing of 0.05 eV.", "The anisotropy is for 0 K, and includes the dipolar energy.", "The remaining notes are on the crystal's structure and ground state.", "r²SCAN can choose the wrong magnetic order, or give one to a crystal that really has none."], "caution": "Some of these results are doubtful; see the notes after them.", "structure": {"cell": {"a": 7.597, "c": 7.292}, "sites": [["Ba", "3a", 0, 0, 0], ["Nb", "3b", 0, 0, 0.5], ["F", "18h", 0.1226, 0.8774, 0.657]], "relaxed_in": "r²SCAN", "starting_structure": "a calculated one, made by putting other elements into a structure from the Materials Project or the Crystallography Open Database and relaxing it with the learned potential PET-OMat"}, "values": {"spin_magnetisation_T": 0.1}, "ground_state": {"method": "r²SCAN", "program": "dft", "energy_above_hull_meV_per_atom": 45, "magnetic_order": "ferromagnetic", "kind_of_order_is_decided_in_this_method": false}, "notes_on_the_results": {"notes": ["These values may be far off, even in sign, since it is an insulator whose Nb has 1 of one spin's d orbitals, and none of the other's, over 80% full.", "The anisotropy is from self-consistent runs with spin–orbit coupling, since second variation fails for it. In r²SCAN, without the coupling, the spin moments within atomic spheres are Nb 0.48 μB. Without spin–orbit coupling, and on a rough k-mesh, the gap is about 0.7 eV. With the coupling, the narrowest in the self-consistent runs is 0.71 eV.", "The spins come out lying in the plane at right angles to c. Along c they cost 0.48 meV per magnetic atom more, so K = −0.63 MJ/m³.", "No orbital moments are given, since they come from second variation, which fails for this crystal.", "The anisotropy field 2|K|/M would be 16.6 T, but no field, magnetic hardness or energy product is given as a value where μ₀M is under 0.2 T.", "The remaining notes are on the crystal's structure and ground state.", "Another structure of this formula, one from OQMD in space group C2/m, lies 6 meV per atom below the crystal.", "The magnetic order is undecided, since the lowest states are too close to rank with confidence.", "The gap depends on the order: in r²SCAN and on the same k-points, another state, with opposed spins and no net moment, has a gap that is 0.10 eV wider.", "Without a U, the gap in r²SCAN of a compound with moments on an open d shell can be several times too narrow."]}, "run_times": {"this_property": ["r²SCAN single point with force-theorem magnetic anisotropy, stopped by an error (8 atoms, 128 k-points, spin-polarised): 7 s on 16 vCPUs (AMD EPYC).", "r²SCAN single point (8 atoms, 128 k-points, spin-polarised): 20 s on 4 vCPUs (Intel Xeon).", "pymatgen, Ewald sums of magnetic dipoles: 1 s on 4 vCPUs (Intel Xeon).", "r²SCAN+SOC single point, 2 runs (8 atoms, 128 k-points): 53 to 90 s each on 4 vCPUs (Intel Xeon).", "r²SCAN+SOC single point, 2 runs (8 atoms, 432 k-points): 44 to 70 s each on 16 vCPUs (Intel Xeon).", "Together these used 43 vCPU-minutes."]}}